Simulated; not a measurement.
{"title": "HF breaking the Si–Si dimer bond of (*Si)₂(*SiI)SiI, on Si(100)-(2×1), with one I on each dimer atom", "sort": "cleavage of a dimer bond", "process": "chemical etching, by neutral molecules or atoms in a vacuum, with no ions, light or solvent", "equation": "(*Si)₂(*SiI)SiI + HF(g) → (*Si)₂SiIF + *SiHI", "notation": "A star marks an atom that is bound to the rest of the solid, a dot a dangling bond, and (g) one molecule or atom in the gas.", "surface": "Si(100)-(2×1), with one I on each dimer atom. It was made from the H-ended face, with I in place of each H.", "molecules": ["HF, hydrogen fluoride"], "series": [{"series": "A molecule breaks one of a surface atom's bonds (the proton's relay: none; the surface: Si(100)-(2×1), with one I on each dimer atom; the site: 1; the bond: to *SiI (a dimer bond); the atom's end groups: I; the atom's bonds to the solid: 3)", "what_changes": "the etchant", "here": "HF"}, {"series": "A molecule breaks one of a surface atom's bonds (the etchant: HF; the proton's relay: none; the atom's end groups: I; the atom's bonds to the solid: 3; the kind of bond: one to the solid)", "what_changes": "the surface and its site", "here": "Si(100)-(2×1), with one I on each dimer atom; site 1; (*Si)₂(*SiI)SiI; bond to *SiI (a dimer bond)"}], "method": {"slab": "The slab was cut from the bulk crystal, with 7 atomic layers and an H-capped back. The lowest 2 layers and their H are held. For this record DFT relaxed all but the 32 held atoms of the slab's 80 (Si₅₆H₁₆I₈), in a periodic cell of 10.87 by 10.87 Å at 90° (1.18 nm²) that is 27.5 Å high. The cell's sides and the held atoms' places were set beforehand, with our DFT code, another plane-wave PAW code.", "dft": "Plane-wave PAW DFT in VASP 6.6.1, with a cutoff of 500 eV, a 2×2 mesh of k-points shifted from Γ by 0.5 and 0.5 of a step, Gaussian smearing of 0.01 eV and a dipole correction. Each gas is one molecule in a box, at the same cutoff. The PAW datasets are VASP's F_GW_new, H_GW, I and Si, whose projectors are applied in real space on slabs. Structures were converged on r²SCAN+rVV10's own forces, to 0.03 eV/Å unless a doubt says otherwise, by our optimiser, in which a learned potential only chooses the next point. A few later relaxations took BFGS steps instead. Each energy is then a single point from a fresh start, with its total moment held at a whole number. Where a closed shell on a slab had orbitals that polarise easily, or a narrow gap, a start with opposed moments was tried too, and a triplet if that won, if the gap was narrow or, in r²SCAN+rVV10, if one atom had filled and empty levels close together. A molecule with a small gap was tried at other total moments. Other methods began from r²SCAN+rVV10's moments, and on a slab kept an open shell's total. The lowest state is given, and that search can miss a lower one. The values in HSE06-D3(BJ), rev-vdW-DF2 and RPBE are such single points on r²SCAN+rVV10's structures, and not those methods' own minima or saddles. RPBE has no dispersion term, so can put a state that dispersion binds, as it does a large adsorbed molecule, far too high. Short launches in RPBE start each run, seed its spins, and print the charges of r²SCAN+rVV10's orbitals, which they then hold still. Their energies and forces, of which VASP can warn, aren't used. HSE06's exact exchange is on VASP's coarser grid (PRECFOCK = Fast), which by an estimate puts about 1% of such cases off by 0.02 to 0.05 eV, or over 10% of a small value.", "search": "Paths were searched with the potential PET-MAD (PET-MAD-S 1.6, learned from r²SCAN without spin), with D3(BJ) added. From 1 choice of reacting atoms it relaxed 80 poses with the bonds half made, tried to climb from 7 of them to saddles, and drove the bonds from 26 other starts, and found 0 paths. 2 of the lowest paths were then tried in DFT. Each saddle has a negative curvature in DFT, and was followed down on both sides. A lower path, or another reaction altogether, may exist. Any barrier between the gas and the path's start wasn't searched for in DFT. Beside those counts, a second search from 26 new starts, with another learned potential, offered DFT two further paths. The lowest product was also sought by a second search, from new starts. ", "zero_point_terms": "They are harmonic, from the vibrations of 11 atoms at and around the reacting bonds, with all the others held. DFT's are from central differences of 0.03 Å, which soften the turning of an X–H, so that a free H₂'s or HF's reads up to about 200i cm⁻¹. "}, "known_errors": ["Where 17 saddles from the same search were set against experiments, mostly for small molecules on silicon and metals, r²SCAN+rVV10's energy from the gas was off by 0.38 eV on average (70% of their mean size), and too low in 16. Against seven measured activation energies of eliminations from silanes, halodisilanes and germanes in the gas, r²SCAN+rVV10 with zero-point terms was off by 0.18 eV on average (8%), and missed our mark on the changes between like reactions (0.28 eV off, or about 100% of their mean size). On those molecules ωB97M-V (7%) and CCSD(T) (5%) met our marks. The highest step of one atom's removal didn't predict the measured activation energies of eight whole etches of Si and SiO₂, and missed our mark. Three of those, all by halogens or their atoms, had a stage for which no path to a stable product was found, and the other five were off by 0.8 eV on average (about 80%). These checks, and any counts of repeated searches, are from calculations in our DFT code, another code. The quickest 26 of 28 steps that were searched afresh in both codes had the same sort of outcome, though in one a search found only a part of the path. Their r²SCAN+rVV10 barriers and other energies differed by a mean 0.018 eV (under 2%), and by at most 0.05 eV but for two reaction energies (0.13 and 0.28 eV), whose searches probably found different products. The other 2 weren't compared.", "In a random 44 steps with a whole barrier, a harder search from another seed moved that by a mean 0.04 eV (3%), and lowered no highest saddle by over 0.05 eV, but in two it found only a barrier 0.3 or 0.5 eV (5 or 48%) higher. Of eight with a partial or stray path, it lowered one by 1.05 eV (75% of those barriers' mean). Of 11 with no barrier, it gave a saddle in one. ", "Energies are electronic ones, extrapolated to no smearing, with no zero-point, thermal or entropy terms and no spin–orbit coupling. They hold for this slab and coverage, and the slab's size wasn't varied for this case."], "doubts": ["This face is ideally flat, whereas an etched wafer is rougher.", "Some of these results are doubtful; see the notes after them."], "reacting_bonds": {"mechanism_searched": "The reacting Si atom gains F, and the Si atom from which it parts gains H.", "site_and_mechanism": "directly", "bonds_to_form": ["Si49–F81", "Si52–H82"], "bonds_to_break": ["F81–H82", "Si49–Si52"]}, "outcome": "Two saddles were found on the path. On the way other bonds change, and later change back (in intermediate 1, Si50–F81 formed). ", "values": [{"quantity": "barrier", "definition": "The energy of saddle 1 less that of the adsorbed complex. It's the path's largest rise from a minimum to a later saddle. The path itself starts 0.64 eV above the latter, and no barrier between those two was calculated.", "eV": {"r²SCAN+rVV10": 2.11, "HSE06-D3(BJ)": 2.37, "rev-vdW-DF2": 1.93, "RPBE": 2.44}, "agreement": "The slab's 3 methods with dispersion span 0.44 eV, or 21% of r²SCAN+rVV10's value.", "zero_point_term_to_add_eV": {"r²SCAN+rVV10": -0.11}}, {"quantity": "saddle's energy from the gas", "definition": "The energy of saddle 1 less that of the reactants apart. It's negative where the saddle lies below the gas's level.", "eV": {"r²SCAN+rVV10": 1.87, "HSE06-D3(BJ)": 2.16, "rev-vdW-DF2": 1.73, "RPBE": 2.39}, "agreement": "The slab's 3 methods with dispersion agree on the sign, and span 0.43 eV, or 23% of r²SCAN+rVV10's value. RPBE, without dispersion, has the same sign as r²SCAN+rVV10.", "zero_point_term_to_add_eV": {"r²SCAN+rVV10": -0.08}}, {"quantity": "reverse barrier", "definition": "The energy of saddle 1 less that of the path's end. It's the largest such rise on the way back from the path's end.", "eV": {"r²SCAN+rVV10": 1.66, "HSE06-D3(BJ)": 1.83, "rev-vdW-DF2": 1.51, "RPBE": 1.47}, "agreement": "The slab's 3 methods with dispersion span 0.32 eV, or 19% of r²SCAN+rVV10's value.", "zero_point_term_to_add_eV": {"r²SCAN+rVV10": -0.11}}, {"quantity": "adsorption energy", "definition": "The energy of the adsorbed complex less that of the reactants apart. It's negative where the gas binds, before it reacts. Only places near the reacting sites were searched.", "eV": {"r²SCAN+rVV10": -0.24, "HSE06-D3(BJ)": -0.21, "rev-vdW-DF2": -0.21, "RPBE": -0.06}, "agreement": "The slab's 3 methods with dispersion agree on the sign, and span 0.03 eV, or 12% of r²SCAN+rVV10's value. RPBE, without dispersion, has the same sign as r²SCAN+rVV10.", "zero_point_term_to_add_eV": {"r²SCAN+rVV10": 0.03}}, {"quantity": "reaction energy", "definition": "The energy of the path's end less that of the reactants apart. It's negative where the step releases energy. The product is the minimum in which this path ends, and may not be the lowest.", "eV": {"r²SCAN+rVV10": 0.21, "HSE06-D3(BJ)": 0.33, "rev-vdW-DF2": 0.22, "RPBE": 0.92}, "agreement": "The slab's 3 methods with dispersion agree on the sign, and span 0.12 eV, or 57% of r²SCAN+rVV10's value. RPBE, without dispersion, has the same sign as r²SCAN+rVV10.", "zero_point_term_to_add_eV": {"r²SCAN+rVV10": 0.03}}, {"quantity": "reaction energy to the lowest product found", "definition": "The same equation's energy, to the lowest product found, which was built from another form of it by exchanging the places of unlike groups on one or two atoms, and relaxed by DFT. No path to that product is given. This case's series take this value. Its route or site: directly. In it Si49 is bonded to F81, Si41, Si48 and I73; Si52 is bonded to H82, Si43, Si44 and I76; F81 is bonded to Si49; H82 is bonded to Si52.", "eV": {"r²SCAN+rVV10": -0.65, "HSE06-D3(BJ)": -0.46, "rev-vdW-DF2": -0.53, "RPBE": 0.04}, "agreement": "The slab's 3 methods with dispersion agree on the sign, and span 0.19 eV, or 29% of r²SCAN+rVV10's value. RPBE, without dispersion, has the opposite sign to r²SCAN+rVV10."}], "rate_constants": {"about": "log₁₀ of rates in s⁻¹ over one saddle at one site, by harmonic transition-state theory. Each takes its method's energies, and r²SCAN+rVV10's quantum vibrations of the atoms that the zero-point terms cover, with those under 50 cm⁻¹ raised to that. The spread is that of the methods with dispersion. It isn't the whole error, since tunnelling, other paths, anharmonic motion and the other atoms' entropy are left out. None is given where a barrier is too low for the theory, or from a molecule that the method binds by under 3kT. They haven't been checked against measurements, and aren't rates of growth or etching.", "tables": [{"of": "From the gas over saddle 1. It's for a free site and an ideal gas at 1 Torr, and holds while adsorbed molecules mostly desorb again. None is given where they would mostly fill the site.", "rates": [{"celsius": 25, "log10_per_second": {"r²SCAN+rVV10": -27.2, "HSE06-D3(BJ)": -32.0, "rev-vdW-DF2": -24.8, "RPBE": -35.9}, "spread_in_decades": 7.2}, {"celsius": 250, "log10_per_second": {"r²SCAN+rVV10": -14.3, "HSE06-D3(BJ)": -17.0, "rev-vdW-DF2": -12.9, "RPBE": -19.2}, "spread_in_decades": 4.1}, {"celsius": 600, "log10_per_second": {"r²SCAN+rVV10": -7.3, "HSE06-D3(BJ)": -8.9, "rev-vdW-DF2": -6.4, "RPBE": -10.2}, "spread_in_decades": 2.5}]}, {"of": "From the adsorbed complex over saddle 1. The molecule can desorb instead, so this doesn't rank gases by how readily they react.", "rates": [{"celsius": 25, "log10_per_second": {"r²SCAN+rVV10": -22.2, "HSE06-D3(BJ)": -26.6, "rev-vdW-DF2": -19.2, "RPBE": null}, "spread_in_decades": 7.4}, {"celsius": 250, "log10_per_second": {"r²SCAN+rVV10": -7.8, "HSE06-D3(BJ)": -10.4, "rev-vdW-DF2": -6.2, "RPBE": null}, "spread_in_decades": 4.2}]}, {"of": "Backwards from the path's end over saddle 1.", "rates": [{"celsius": 25, "log10_per_second": {"r²SCAN+rVV10": -13.4, "HSE06-D3(BJ)": -16.3, "rev-vdW-DF2": -10.8, "RPBE": -10.1}, "spread_in_decades": 5.5}, {"celsius": 250, "log10_per_second": {"r²SCAN+rVV10": -1.9, "HSE06-D3(BJ)": -3.5, "rev-vdW-DF2": -0.4, "RPBE": 0.0}, "spread_in_decades": 3.1}, {"celsius": 600, "log10_per_second": {"r²SCAN+rVV10": 4.3, "HSE06-D3(BJ)": 3.4, "rev-vdW-DF2": 5.2, "RPBE": 5.5}, "spread_in_decades": 1.8}]}]}, "states": {"about": "All of these are r²SCAN+rVV10's, unless a key names another method. An atom's number is its place in the cell, and a bonded neighbour is any atom within about 1.3 times the sum of the covalent radii, which at a saddle can be a mere contact. Energies count from the surface before the step, with any arriving gas far away. An imaginary wavenumber is from DFT's curvature along a direction that the optimiser's model gave, so its size is roughly a lower limit. Stiff vibrations are the harmonic ones above 1300 cm⁻¹, of the atoms around the reacting bonds alone. A slab's gap and edges are those of the whole thin slab at its k-points, surface states and underside included, so they aren't the material's own. Those points omit Γ, so they can overstate even the slab's gap, and serve only to compare states. Where a molecule has no bound empty level, its LUMO is a state of its box. The dipole is the whole cell's, and is positive where its positive end is on top. Bader's charges are left out where their basins were doubtful, and on a slab with covalent bonds between like atoms, where their signs can mislead. Hirshfeld's are on another scale, and are usually several times smaller. ", "in_order": [{"state": "the surface before the step", "is": "a minimum", "lengths_Å": {"Si49–Si52": 2.41}, "bonded_neighbours_Å": {"Si49": "Si48 2.33, Si41 2.33, Si52 2.41, I73 2.45", "Si52": "Si43 2.38, Si44 2.38, Si49 2.41, I76 2.46"}, "hirshfeld_charges_e": {"Si49": 0.04, "Si52": 0.06}, "gap_eV": {"r²SCAN+rVV10": 1.4, "HSE06-D3(BJ)": 1.84}, "band_edges_from_the_vacuum_eV": {"r²SCAN+rVV10": {"highest_filled": -5.53, "lowest_empty": -4.13}, "HSE06-D3(BJ)": {"highest_filled": -5.86, "lowest_empty": -4.01}}, "dipole_e_Å": -0.28}, {"state": "the arriving gas", "is": "a molecule of HF", "lengths_Å": {"F81–H82": 0.92}, "stiff_vibrations_per_cm": [4055], "bonded_neighbours_Å": {"F81": "H82 0.92", "H82": "F81 0.92"}, "hirshfeld_charges_e": {"F81": -0.22, "H82": 0.22}, "homo_lumo_gap_eV": {"r²SCAN+rVV10": 9.72, "HSE06-D3(BJ)": 10.73}}, {"state": "the adsorbed complex", "is": "a minimum off the path, the lowest that was found with the gas whole, which may lie at another site", "energy_eV": -0.24, "lengths_Å": {"F81–H82": 0.93, "H82–I73": 2.71, "H82–I76": 3.07}, "stiff_vibrations_per_cm": [3841], "bonded_neighbours_Å": {"I73": "Si49 2.46", "I76": "Si52 2.46", "F81": "H82 0.93", "H82": "F81 0.93"}, "hirshfeld_charges_e": {"I73": 0.0, "I76": -0.01, "F81": -0.23, "H82": 0.11}, "gap_eV": {"r²SCAN+rVV10": 1.4, "HSE06-D3(BJ)": 1.85}, "dipole_e_Å": -0.6}, {"state": "the path's start", "is": "a minimum", "energy_eV": 0.4, "lengths_Å": {"Si49–F81": 3.01, "Si52–H82": 2.87, "F81–H82": 0.95, "Si49–Si52": 2.42}}, {"state": "saddle 1", "is": "a saddle", "energy_eV": 1.87, "lengths_Å": {"Si49–F81": 2.76, "Si52–H82": 1.78, "F81–H82": 1.34, "Si49–Si52": 2.79}, "angles_deg": {"H82–F81–Si49": 31, "Si52–Si49–F81": 61, "F81–H82–Si52": 130, "Si49–Si52–H82": 38}, "imaginary_wavenumber_per_cm": 1024, "bonded_neighbours_Å": {"Si49": "H82 1.76, Si48 2.31, Si41 2.33, Si52 2.79, I73 2.43", "Si52": "H82 1.78, Si43 2.37, Si44 2.39, Si49 2.79, I76 2.46", "F81": "Si50 2.03", "H82": "Si49 1.76, Si52 1.78"}, "hirshfeld_charges_e": {"Si49": 0.08, "Si52": 0.11, "F81": -0.17, "H82": -0.01}, "gap_eV": {"r²SCAN+rVV10": 1.37, "HSE06-D3(BJ)": 1.81}, "dipole_e_Å": -0.32, "other_bonds_since_the_reactants": "Si50–F81 formed"}, {"state": "intermediate 1", "is": "a minimum", "energy_eV": 0.92, "lengths_Å": {"Si49–F81": 2.84, "Si52–H82": 1.65, "F81–H82": 2.53, "Si49–Si52": 3.28}, "other_bonds_since_the_reactants": "Si49–H82 and Si50–F81 formed"}, {"state": "saddle 2", "is": "a saddle", "energy_eV": 1.16, "lengths_Å": {"Si49–F81": 2.2, "Si52–H82": 1.6, "F81–H82": 2.32, "Si49–Si52": 3.18}, "angles_deg": {"H82–F81–Si49": 42, "Si52–Si49–F81": 62, "F81–H82–Si52": 93, "Si49–Si52–H82": 11}, "imaginary_wavenumber_per_cm": 251, "stiff_vibrations_per_cm": [1843], "bonded_neighbours_Å": {"Si49": "H82 1.64, F81 2.20, Si41 2.30, Si48 2.38, I73 2.41", "Si52": "H82 1.60, Si43 2.36, Si44 2.37, I76 2.44", "F81": "Si50 2.01, Si49 2.20", "H82": "Si52 1.60, Si49 1.64"}, "hirshfeld_charges_e": {"Si49": 0.15, "Si52": 0.15, "F81": -0.2, "H82": -0.09}, "gap_eV": {"r²SCAN+rVV10": 1.32, "HSE06-D3(BJ)": 1.76}, "dipole_e_Å": -0.27, "other_bonds_since_the_reactants": "Si50–F81 formed"}, {"state": "the path's end", "is": "a minimum", "energy_eV": 0.21, "lengths_Å": {"Si49–F81": 1.62, "Si52–H82": 1.53, "F81–H82": 2.23, "Si49–Si52": 3.31}, "stiff_vibrations_per_cm": [1910], "bonded_neighbours_Å": {"Si49": "F81 1.62, H82 1.89, Si41 2.32, Si48 2.39, I73 2.46", "Si52": "H82 1.53, Si43 2.34, Si44 2.37, I76 2.47", "F81": "Si49 1.62", "H82": "Si52 1.53, Si49 1.89"}, "hirshfeld_charges_e": {"Si49": 0.18, "Si52": 0.11, "F81": -0.19, "H82": -0.1}, "gap_eV": {"r²SCAN+rVV10": 1.43, "HSE06-D3(BJ)": 1.88}, "dipole_e_Å": -0.29, "other_bonds_since_the_reactants": "Si49–H82 formed"}]}, "structures": {"about": "Positions in Å of the reacting groups and the atoms that hold them, with the vacuum along +z. The minima and saddles are r²SCAN+rVV10's. The slab is periodic in its plane, so two bonded atoms may be printed a cell apart.", "the path's start": "Si41 4.18 6.77 13.80; Si43 4.01 1.43 13.67; Si44 6.70 4.11 13.79; Si48 1.41 3.99 13.72; Si49 3.16 4.98 14.90; Si50 6.04 7.66 15.03; Si52 4.82 3.22 14.98; I73 2.20 5.89 16.96; I76 4.79 2.58 17.41; F81 5.43 5.51 16.81; H82 5.32 4.74 17.36", "saddle 1": "Si41 4.15 6.82 13.71; Si43 4.01 1.43 13.69; Si44 6.75 4.11 13.76; Si48 1.37 3.91 13.70; Si49 3.00 5.12 14.81; Si50 5.96 7.43 15.17; Si52 4.96 3.15 15.02; I73 2.12 5.96 16.91; I76 4.88 2.85 17.46; F81 5.35 5.74 16.11; H82 4.61 4.84 15.45", "saddle 2": "Si41 4.14 6.89 13.63; Si43 4.06 1.35 13.69; Si44 6.78 4.12 13.73; Si48 1.42 4.02 13.78; Si49 3.06 5.33 14.91; Si50 5.90 7.40 15.13; Si52 5.16 2.95 15.02; I73 2.10 5.97 17.03; I76 4.88 2.96 17.45; F81 5.02 5.72 15.81; H82 3.92 3.94 14.80", "the path's end": "Si41 4.15 6.84 13.68; Si43 4.04 1.31 13.71; Si44 6.77 4.11 13.75; Si48 1.47 4.02 13.79; Si49 2.92 5.44 15.06; Si50 5.98 7.67 14.95; Si52 5.11 2.95 14.99; I73 1.14 6.44 16.43; I76 4.76 2.81 17.43; F81 3.92 5.38 16.33; H82 4.01 3.95 14.62"}, "notes_on_the_results": {"doubts": ["The layer is crowded, with a I of the reacting atom 3.76 Å from another atom's, and the energies include that strain or its relief.", "The path's start lies 0.64 eV above the adsorbed complex. No path up to it was converged, so a higher saddle may lie there."]}, "run_times": ["r²SCAN+rVV10 relaxation in VASP, with the learned potential PET-MAD choosing the steps (80 atoms): 516 s on 16 vCPUs (AMD EPYC).", "r²SCAN+rVV10 single point in VASP, after a rough start in RPBE, 14 runs (80 to 82 atoms): 254 to 622 s each on 32 vCPUs (AMD EPYC, Intel Xeon).", "search for the step's paths with the learned potential PET-MAD and D3(BJ) (82 atoms): 2,709 s on 16 vCPUs (AMD EPYC).", "starts for a second search with the learned potential PET-MAD and D3(BJ) (82 atoms): 269 s on 8 vCPUs (AMD EPYC).", "searches for saddles and their ends with a learned potential, and not DFT (82 atoms): 79 s on one shared H100.", "single points on a second search's paths with the learned potential PET-MAD and D3(BJ) (82 atoms): 56 s on 4 vCPUs (AMD EPYC).", "r²SCAN+rVV10 relaxation in VASP, with the learned potential PET-MAD choosing the steps, 6 runs (80 to 82 atoms): 317 to 603 s each on 32 vCPUs (AMD EPYC, Intel Xeon).", "r²SCAN+rVV10 relaxation of a molecule in VASP, with the learned potential PET-MAD choosing the steps (2 atoms): 112 s on 8 vCPUs (AMD EPYC).", "r²SCAN+rVV10 single point of a molecule in VASP, after a rough start in RPBE (2 atoms): 94 s on 8 vCPUs (AMD EPYC).", "r²SCAN+rVV10 search for saddles and their ends in VASP, with the learned potential PET-MAD choosing the steps (82 atoms): 7,552 s on 32 vCPUs (AMD EPYC).", "search for the lowest product with the learned potential PET-MAD and D3(BJ) (82 atoms): 252 s on 16 vCPUs (AMD EPYC).", "first guesses at the step's saddles with the learned potential PET-MAD and D3(BJ) (82 atoms): 211 s on 16 vCPUs (AMD EPYC).", "relaxations with a learned potential, and not DFT (82 atoms): 32 s on one shared H100.", "checks of the proposed structures with the learned potential PET-MAD and D3(BJ) (82 atoms): 22 s on 8 vCPUs (Intel Xeon).", "r²SCAN+rVV10 relaxation in VASP, by BFGS steps (82 atoms): 1,190 s on 32 vCPUs (AMD EPYC).", "rev-vdW-DF2 single point in VASP, after a rough start in RPBE, 7 runs (80 to 82 atoms): 293 to 489 s each on 16 vCPUs (AMD EPYC, Intel Xeon).", "RPBE single point in VASP, after a rough start in RPBE, 7 runs (80 to 82 atoms): 180 to 434 s each on 16 vCPUs (AMD EPYC, Intel Xeon).", "HSE06-D3(BJ) single point in VASP, after a rough start in RPBE, 7 runs (80 to 82 atoms): 718 to 1,198 s each on 32 vCPUs (AMD EPYC, Intel Xeon).", "rev-vdW-DF2 single point of a molecule in VASP, after a rough start in RPBE (2 atoms): 34 s on 8 vCPUs (AMD EPYC).", "RPBE single point of a molecule in VASP, after a rough start in RPBE (2 atoms): 20 s on 8 vCPUs (AMD EPYC).", "HSE06-D3(BJ) single point of a molecule in VASP, after a rough start in RPBE (2 atoms): 30 s on 8 vCPUs (AMD EPYC).", "r²SCAN+rVV10 force constants by finite differences in VASP, 9 runs (80 to 82 atoms): 3,267 to 7,535 s each on 32 vCPUs (AMD EPYC, Intel Xeon).", "r²SCAN+rVV10 force constants by finite differences in VASP (2 atoms): 263 s on 8 vCPUs (AMD EPYC).", "r²SCAN+rVV10 search for a saddle and its ends in VASP, with the learned potential PET-MAD choosing the steps, 2 runs (82 atoms): 2,006 to 3,439 s each on 32 vCPUs (AMD EPYC, Intel Xeon)."]}